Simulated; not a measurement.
{"formula": "Sc4In5Ga2", "space_group": "P2/m", "property": "plasma frequency and Fermi velocity", "method": {"name": "r²SCAN", "program": "The DFT code and BoltzTraP2 26.3.1", "known_error": "In our tests on 28 metals, its plasma frequencies missed the measured ones by 13% in the median and were mostly too high, most of all in the magnets Fe and FeSn, at 1.7 and 2.6 times the measured."}, "notes": ["BoltzTraP2 interpolated the bands from 6642 irreducible k-points. The sums over the Fermi surface are at 300 K, without spin–orbit coupling. The plasma frequency is Drude's, unscreened. All electrons are taken to have one mean free path λ, which isn't calculated. Correlations that make electrons heavier are left out.", "These are the figures of the magnetic order that is given, and can change much with that order."], "caution": "The crystal's structure or ground state is in some doubt; see the notes after the results.", "values": {"plasma_frequency_eV": 2.91, "rms_fermi_velocity_1e5_m_per_s": 3.66, "resistivity_times_mean_free_path_1e-16_ohm_m2": 24.1, "lowest_plasma_frequency_eV": 1.98, "highest_plasma_frequency_eV": 3.94, "resistivity_times_mean_free_path_along_best_axis_1e-16_ohm_m2": 16.1, "resistivity_times_mean_free_path_along_worst_axis_1e-16_ohm_m2": 42.7}, "structure": {"cell": {"a": 7.574, "b": 3.282, "c": 9.49, "beta": 95.07}, "sites": [["Sc", "2m", 0.2507, 0, 0.5608], ["Sc", "2m", 0.3236, 0, 0.13], ["In", "1b", 0, 0.5, 0], ["In", "2n", 0.0507, 0.5, 0.3169], ["In", "2n", 0.327, 0.5, 0.8446], ["Ga", "2n", 0.431, 0.5, 0.3708]], "relaxed_in": "r²SCAN", "starting_structure": "a calculated one from the Alexandria database"}, "ground_state": {"method": "r²SCAN", "program": "dft", "energy_above_hull_meV_per_atom": 23, "magnetic_order": "antiferromagnetic"}, "notes_on_the_results": {"notes": ["The plasma frequency is 3.94 eV along b, 2.44 at 16° from the normal to the ab plane and 1.98 at 16° from a, with a root mean square of 2.91. On their own k-mesh, these sums have 0.52 states per eV and atom at the Fermi level.", "The resistivity times λ is 16.1 × 10⁻¹⁶ Ω m² along b, 25.9 at 17° from the normal to the ab plane and 42.7 at 17° from a, with a harmonic mean of 24.1.", "The remaining notes are on the crystal's structure and ground state.", "DFT often gives a metal weak moments that the real one lacks, so this one's may not be real."]}, "run_times": {"this_property": ["r²SCAN single point with band energies, 24 runs (22 atoms, 216 k-points, spin-polarised): from 75 s (bands at 50 k-points) to 4.1 min (bands at 664 k-points) on 16 vCPUs (AMD EPYC), summing to 75 min.", "BoltzTraP2, band interpolation and Boltzmann transport, 5 runs (22 atoms, 26 bands): from 4 s (50 irreducible k-points) to 39 s (2,434 irreducible k-points) on 4 vCPUs (AMD EPYC), summing to 62 s.", "BoltzTraP2, band interpolation and Boltzmann transport (22 atoms, 26 bands, 6,642 irreducible k-points): 1.8 min on 32 vCPUs (AMD EPYC).", "Together these used 21 vCPU-hours."]}}